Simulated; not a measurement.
{"formula": "C8H5F", "space_group": "P2_1/c", "property": "relaxed structure and formation energy", "method": {"name": "r²SCAN+rVV10", "program": "dft", "known_error": "On molecular and organic crystals with hydrogen in our tests, none with a Hubbard U, it put 14 formation energies 0.1 eV per atom below their measured enthalpies, and made volumes 5% too small, on average. Its competing phases and elements may have used any of our builds. Put on one zero, their energies agreed within 0.13 meV per atom in nine of ten, but about one magnetic run in fifty ended in another state."}, "notes": ["A learned potential took the relaxation's first steps, and DFT finished it. No distortion of lower symmetry was looked for, except any that an order of spins or orbitals brings, so the crystal may be unstable against one.", "The hull is built from a list of measured and predicted phases of these elements, in the same method. Most of those were relaxed by a learned potential and then loosely by DFT, which in a few left the potential's cell as it was.", "The formation energy leaves out zero-point energy, which matters with so much hydrogen.", "The cohesive energy is relative to free atoms, and not to free molecules.", "An organic compound can lie far above the hull and still keep, since its bonds change only over high barriers.", "The groups are judged by their atoms' distances, and leave out bonds to metals.", "A label such as C1 counts that element's sites, in the structure's order.", "The formation energy is relative to graphite, H₂ molecules and F₂ molecules.", "Our list of phases has no other structure of this formula, so none was compared.", "In a crystal of molecules, the gap in r²SCAN+rVV10 was typically 35 to 45% narrower than by G₀W₀ in our tests."], "values": {"formation_energy_eV_per_atom": 0.018, "energy_above_hull_meV_per_atom": 350, "cohesive_energy_eV_per_atom": 5.28, "band_gap_eV": 3.77, "gap_is_direct": false, "least_direct_gap_eV": 3.85, "density_g_per_cm3": 1.38, "volume_Å3_per_atom": 10.36, "magnetic_order": "none", "covalent_groups_of_non_metals_per_formula_unit": {"C8H5F": 1}, "dimensions_of_bonding": 0, "is_polar": false, "nearest_neighbours_Å": {"C–H": 1.07, "C–C": 1.21, "C–F": 1.35}, "neighbours": {"C1": "1 H at 1.07 Å and 1 C at 1.21 Å", "C2": "2 C at 1.21 and 1.42 Å (179° apart)", "C3, C5, C6 and C7": "1 H at 1.08 Å and 2 C at 1.38 to 1.40 Å (C–C–C 118 to 121°)", "C4": "3 C (2 at 1.40 and 1 at 1.42 Å)", "C8": "1 F at 1.35 Å and 2 C at 1.38 Å", "H1, H2, H3, H4 and H5": "1 C at 1.07 to 1.08 Å", "F": "1 C at 1.35 Å"}, "lowest_mixture_of_other_formulas": [{"formula": "C", "share_of_atoms": 0.5}, {"formula": "CH4", "space_group": "I-43m", "share_of_atoms": 0.357, "formation_energy_eV_per_atom": -0.258, "structure_is_from": "the Materials Project"}, {"formula": "HF", "space_group": "Cmc2_1", "share_of_atoms": 0.143, "formation_energy_eV_per_atom": -1.678, "structure_is_from": "our own calculations"}], "energy_above_that_mixture_meV_per_atom": 350}, "structure": {"cell": {"a": 7.047, "b": 6.509, "c": 12.879, "beta": 100.94}, "sites": [["C", "4e", 0.0057, 0.1445, 0.1646], ["C", "4e", 0.1221, 0.2278, 0.6501], ["C", "4e", 0.201, 0.6224, 0.1029], ["C", "4e", 0.26, 0.0781, 0.634], ["C", "4e", 0.3355, 0.7313, 0.5873], ["C", "4e", 0.4076, 0.0166, 0.366], ["C", "4e", 0.457, 0.1291, 0.6491], ["C", "4e", 0.4722, 0.2118, 0.3967], ["H", "4e", 0.0492, 0.6626, 0.0905], ["H", "4e", 0.0954, 0.5297, 0.323], ["H", "4e", 0.2554, 0.521, 0.8551], ["H", "4e", 0.292, 0.5765, 0.5629], ["H", "4e", 0.503, 0.216, 0.1723], ["F", "4e", 0.3406, 0.1455, 0.9121]], "relaxed_in": "r²SCAN+rVV10", "before_relaxation": {"source": "a measured one from the Crystallography Open Database", "space_group": "P2_1/c", "cell": {"a": 7.101, "b": 6.598, "c": 13.273, "beta": 99.88}, "sites": [["C", "4e", 0.0081, 0.1532, 0.1619], ["C", "4e", 0.1221, 0.2228, 0.6485], ["C", "4e", 0.205, 0.6235, 0.1016], ["C", "4e", 0.2619, 0.073, 0.633], ["C", "4e", 0.3389, 0.7332, 0.5866], ["C", "4e", 0.409, 0.0202, 0.3656], ["C", "4e", 0.4567, 0.1227, 0.6492], ["C", "4e", 0.4713, 0.2111, 0.3965], ["H", "4e", 0.076, 0.6577, 0.0908], ["H", "4e", 0.0814, 0.556, 0.3276], ["H", "4e", 0.2795, 0.5118, 0.8549], ["H", "4e", 0.3021, 0.6025, 0.5656], ["H", "4e", 0.4957, 0.2471, 0.17], ["F", "4e", 0.339, 0.1474, 0.9113]]}}, "measured": ["Measured at 90 K: a = 7.101 Å, b = 6.598 Å, c = 13.273 Å and β = 99.88° (Dikundwar et al., Crystal Growth & Design, 2011; COD 4510937). The relaxed volume is 5.3% smaller. In the measured cell, the relaxed fractional coordinates put every atom but H within 0.08 Å of its measured place, and every H within 0.22 Å. A measured place of H is often rough, above all where it was found with X-rays, which hardly see H and put it too near the atom that it is bonded to."], "notes_on_the_results": {"notes": ["Its volume ends 5% smaller than in the measured structure from which it began. The calculation leaves out thermal and zero-point expansion.", "The strongest bonds, judged by their lengths, form separate C₈H₅F groups, and the shortest contact between those is H–F at 2.20 Å. Between atoms other than H it is C–F at 3.09 Å.", "No moments survive from a start with parallel spins.", "The band gap is indirect, from the zone-boundary point k = (0.5, 0, 0) to Γ. The least direct gap lies at Γ. Here k is in the reciprocal axes of the conventional cell."]}, "run_times": {"relaxation_and_ground_state": ["The learned potential PET-MAD, first guess at the structure, which DFT may not use (56 atoms): 29 s on 4 vCPUs (AMD EPYC).", "r²SCAN+rVV10 single point (56 atoms, 18 k-points, spin-polarised): 17 s on 16 vCPUs (Intel Xeon).", "r²SCAN+rVV10 relaxation, 3 runs (56 atoms): from 9 s (18 k-points, 2 steps) to 38 s (18 k-points, 13 steps) on 16 vCPUs (Intel Xeon), summing to 65 s.", "r²SCAN+rVV10 single point with band energies, 3 runs (56 atoms, 18 k-points): from 11 s (bands at 11 k-points) to 36 s (bands at 56 k-points) on 16 vCPUs (Intel Xeon), summing to 62 s.", "Together these used 40 vCPU-minutes."]}}